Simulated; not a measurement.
{"formula": "C25H28N2O12S2", "space_group": "P1", "property": "electric field gradients and quadrupole couplings", "method": {"name": "r²SCAN+rVV10", "program": "dft", "known_error": "In our tests on 74 crystals, 83 quadrupole couplings of various elements lay typically 10% from the measured ones, and within 25% four times in five, though small ones can be far off."}, "notes": ["The gradients are for atoms at rest. Vzz is the tensor's principal value of largest size. A coupling is the size of eQVzz/h, for the isotope's tabulated quadrupole moment Q (Stone, IAEA, INDC(NDS)-0833, 2021). A site's number counts its element's sites in the structure's order.", "Our tests had no ²H, and no ¹⁴N in a molecule. Where water or a CH₃, NH₃ or NH₄ group turns, a measured coupling is an average, and can be far smaller.", "The remaining notes are on the crystal's structure and ground state.", "In a crystal of molecules, the gap in r²SCAN+rVV10 was typically 35 to 45% narrower than by G₀W₀ in our tests."], "caution": "Some of these results are doubtful; see the notes after them.", "values": {"sites": {"C1": {"Vzz_1e21_V_per_m2": 2.84, "asymmetry": 0.45}, "C2": {"Vzz_1e21_V_per_m2": 0.83, "asymmetry": 0.15}, "C3": {"Vzz_1e21_V_per_m2": 3.63, "asymmetry": 0.89}, "C4": {"Vzz_1e21_V_per_m2": 1.55, "asymmetry": 0.39}, "C5": {"Vzz_1e21_V_per_m2": 4.06, "asymmetry": 0.8}, "C6": {"Vzz_1e21_V_per_m2": 4.08, "asymmetry": 0.77}, "C7": {"Vzz_1e21_V_per_m2": 1.52, "asymmetry": 0.12}, "C8": {"Vzz_1e21_V_per_m2": 3.61, "asymmetry": 0.89}, "C9": {"Vzz_1e21_V_per_m2": 2.8, "asymmetry": 0.42}, "C10": {"Vzz_1e21_V_per_m2": 2.25, "asymmetry": 0.79}, "C11": {"Vzz_1e21_V_per_m2": 3.91, "asymmetry": 0.32}, "C12": {"Vzz_1e21_V_per_m2": 3.17, "asymmetry": 0.07}, "C13": {"Vzz_1e21_V_per_m2": 2.97, "asymmetry": 0.29}, "C14": {"Vzz_1e21_V_per_m2": 3.22, "asymmetry": 0.25}, "C15": {"Vzz_1e21_V_per_m2": 3.17, "asymmetry": 0.07}, "C16": {"Vzz_1e21_V_per_m2": -2.23, "asymmetry": 0.29}, "C17": {"Vzz_1e21_V_per_m2": 3.06, "asymmetry": 0.2}, "C18": {"Vzz_1e21_V_per_m2": 3.03, "asymmetry": 0.21}, "C19": {"Vzz_1e21_V_per_m2": -2.22, "asymmetry": 0.32}, "C20": {"Vzz_1e21_V_per_m2": 3.24, "asymmetry": 0.07}, "C21": {"Vzz_1e21_V_per_m2": 3.17, "asymmetry": 0.24}, "C22": {"Vzz_1e21_V_per_m2": 2.95, "asymmetry": 0.29}, "C23": {"Vzz_1e21_V_per_m2": 3.21, "asymmetry": 0.08}, "C24": {"Vzz_1e21_V_per_m2": 3.94, "asymmetry": 0.31}, "C25": {"Vzz_1e21_V_per_m2": 2.24, "asymmetry": 0.79}, "H1": {"Vzz_1e21_V_per_m2": 2.0, "asymmetry": 0.2, "isotope": "2H", "quadrupole_coupling_size_MHz": 0.138, "highest_NQR_line_MHz": 0.111}, "H2": {"Vzz_1e21_V_per_m2": 2.87, "asymmetry": 0.03, "isotope": "2H", "quadrupole_coupling_size_MHz": 0.198, "highest_NQR_line_MHz": 0.15}, "H3": {"Vzz_1e21_V_per_m2": 2.79, "asymmetry": 0.06, "isotope": "2H", "quadrupole_coupling_size_MHz": 0.193, "highest_NQR_line_MHz": 0.147}, "H4": {"Vzz_1e21_V_per_m2": 2.66, "asymmetry": 0.05, "isotope": "2H", "quadrupole_coupling_size_MHz": 0.184, "highest_NQR_line_MHz": 0.14}, "H5": {"Vzz_1e21_V_per_m2": 2.41, "asymmetry": 0.15, "isotope": "2H", "quadrupole_coupling_size_MHz": 0.166, "highest_NQR_line_MHz": 0.131}, "H6": {"Vzz_1e21_V_per_m2": 2.72, "asymmetry": 0.05, "isotope": "2H", "quadrupole_coupling_size_MHz": 0.188, "highest_NQR_line_MHz": 0.143}, "H7": {"Vzz_1e21_V_per_m2": 2.73, "asymmetry": 0.05, "isotope": "2H", "quadrupole_coupling_size_MHz": 0.188, "highest_NQR_line_MHz": 0.144}, "H8": {"Vzz_1e21_V_per_m2": 2.45, "asymmetry": 0.15, "isotope": "2H", "quadrupole_coupling_size_MHz": 0.169, "highest_NQR_line_MHz": 0.133}, "H9": {"Vzz_1e21_V_per_m2": 2.16, "asymmetry": 0.19, "isotope": "2H", "quadrupole_coupling_size_MHz": 0.15, "highest_NQR_line_MHz": 0.119}, "H10": {"Vzz_1e21_V_per_m2": 2.81, "asymmetry": 0.04, "isotope": "2H", "quadrupole_coupling_size_MHz": 0.194, "highest_NQR_line_MHz": 0.148}, "H11": {"Vzz_1e21_V_per_m2": 2.84, "asymmetry": 0.09, "isotope": "2H", "quadrupole_coupling_size_MHz": 0.196, "highest_NQR_line_MHz": 0.151}, "H12": {"Vzz_1e21_V_per_m2": 2.69, "asymmetry": 0.05, "isotope": "2H", "quadrupole_coupling_size_MHz": 0.186, "highest_NQR_line_MHz": 0.141}, "H13": {"Vzz_1e21_V_per_m2": 2.85, "asymmetry": 0.08, "isotope": "2H", "quadrupole_coupling_size_MHz": 0.197, "highest_NQR_line_MHz": 0.151}, "H14": {"Vzz_1e21_V_per_m2": 3.03, "asymmetry": 0.21, "isotope": "2H", "quadrupole_coupling_size_MHz": 0.21, "highest_NQR_line_MHz": 0.168}, "H15": {"Vzz_1e21_V_per_m2": 2.76, "asymmetry": 0.03, "isotope": "2H", "quadrupole_coupling_size_MHz": 0.191, "highest_NQR_line_MHz": 0.145}, "H16": {"Vzz_1e21_V_per_m2": 2.78, "asymmetry": 0.06, "isotope": "2H", "quadrupole_coupling_size_MHz": 0.192, "highest_NQR_line_MHz": 0.147}, "H17": {"Vzz_1e21_V_per_m2": 2.86, "asymmetry": 0.06, "isotope": "2H", "quadrupole_coupling_size_MHz": 0.197, "highest_NQR_line_MHz": 0.151}, "H18": {"Vzz_1e21_V_per_m2": 2.78, "asymmetry": 0.07, "isotope": "2H", "quadrupole_coupling_size_MHz": 0.192, "highest_NQR_line_MHz": 0.147}, "H19": {"Vzz_1e21_V_per_m2": 2.76, "asymmetry": 0.07, "isotope": "2H", "quadrupole_coupling_size_MHz": 0.191, "highest_NQR_line_MHz": 0.146}, "H20": {"Vzz_1e21_V_per_m2": 2.86, "asymmetry": 0.07, "isotope": "2H", "quadrupole_coupling_size_MHz": 0.197, "highest_NQR_line_MHz": 0.151}, "H21": {"Vzz_1e21_V_per_m2": 2.79, "asymmetry": 0.06, "isotope": "2H", "quadrupole_coupling_size_MHz": 0.193, "highest_NQR_line_MHz": 0.147}, "H22": {"Vzz_1e21_V_per_m2": 2.76, "asymmetry": 0.04, "isotope": "2H", "quadrupole_coupling_size_MHz": 0.191, "highest_NQR_line_MHz": 0.145}, "H23": {"Vzz_1e21_V_per_m2": 3.03, "asymmetry": 0.21, "isotope": "2H", "quadrupole_coupling_size_MHz": 0.209, "highest_NQR_line_MHz": 0.168}, "H24": {"Vzz_1e21_V_per_m2": 2.82, "asymmetry": 0.02, "isotope": "2H", "quadrupole_coupling_size_MHz": 0.195, "highest_NQR_line_MHz": 0.147}, "H25": {"Vzz_1e21_V_per_m2": 2.84, "asymmetry": 0.08, "isotope": "2H", "quadrupole_coupling_size_MHz": 0.197, "highest_NQR_line_MHz": 0.151}, "H26": {"Vzz_1e21_V_per_m2": 2.68, "asymmetry": 0.05, "isotope": "2H", "quadrupole_coupling_size_MHz": 0.185, "highest_NQR_line_MHz": 0.141}, "H27": {"Vzz_1e21_V_per_m2": 2.81, "asymmetry": 0.02, "isotope": "2H", "quadrupole_coupling_size_MHz": 0.194, "highest_NQR_line_MHz": 0.147}, "H28": {"Vzz_1e21_V_per_m2": 2.85, "asymmetry": 0.09, "isotope": "2H", "quadrupole_coupling_size_MHz": 0.197, "highest_NQR_line_MHz": 0.152}, "O1": {"Vzz_1e21_V_per_m2": 12.3, "asymmetry": 0.15, "isotope": "17O", "quadrupole_coupling_size_MHz": 7.64, "highest_NQR_line_MHz": 2.28}, "O2": {"Vzz_1e21_V_per_m2": -13.1, "asymmetry": 0.29, "isotope": "17O", "quadrupole_coupling_size_MHz": 8.08, "highest_NQR_line_MHz": 2.39}, "O3": {"Vzz_1e21_V_per_m2": 12.1, "asymmetry": 0.27, "isotope": "17O", "quadrupole_coupling_size_MHz": 7.51, "highest_NQR_line_MHz": 2.22}, "O4": {"Vzz_1e21_V_per_m2": 12.3, "asymmetry": 0.27, "isotope": "17O", "quadrupole_coupling_size_MHz": 7.61, "highest_NQR_line_MHz": 2.25}, "O5": {"Vzz_1e21_V_per_m2": -13.0, "asymmetry": 0.29, "isotope": "17O", "quadrupole_coupling_size_MHz": 8.05, "highest_NQR_line_MHz": 2.38}, "O6": {"Vzz_1e21_V_per_m2": 12.4, "asymmetry": 0.16, "isotope": "17O", "quadrupole_coupling_size_MHz": 7.65, "highest_NQR_line_MHz": 2.28}, "O7": {"Vzz_1e21_V_per_m2": -12.4, "asymmetry": 0.51, "isotope": "17O", "quadrupole_coupling_size_MHz": 7.65, "highest_NQR_line_MHz": 2.19}, "O8": {"Vzz_1e21_V_per_m2": 12.0, "asymmetry": 0.22, "isotope": "17O", "quadrupole_coupling_size_MHz": 7.4, "highest_NQR_line_MHz": 2.2}, "O9": {"Vzz_1e21_V_per_m2": 11.6, "asymmetry": 0.23, "isotope": "17O", "quadrupole_coupling_size_MHz": 7.18, "highest_NQR_line_MHz": 2.13}, "O10": {"Vzz_1e21_V_per_m2": 11.6, "asymmetry": 0.24, "isotope": "17O", "quadrupole_coupling_size_MHz": 7.18, "highest_NQR_line_MHz": 2.13}, "O11": {"Vzz_1e21_V_per_m2": 12.0, "asymmetry": 0.21, "isotope": "17O", "quadrupole_coupling_size_MHz": 7.43, "highest_NQR_line_MHz": 2.21}, "O12": {"Vzz_1e21_V_per_m2": -12.2, "asymmetry": 0.54, "isotope": "17O", "quadrupole_coupling_size_MHz": 7.57, "highest_NQR_line_MHz": 2.16}, "N1": {"Vzz_1e21_V_per_m2": -9.72, "asymmetry": 0.36, "Vzz_axis": "at 70° to the line to its nearest atom, an H", "isotope": "14N", "quadrupole_coupling_size_MHz": 4.8, "highest_NQR_line_MHz": 4.04}, "N2": {"Vzz_1e21_V_per_m2": -9.88, "asymmetry": 0.37, "Vzz_axis": "at 72° to the line to its nearest atom, an H", "isotope": "14N", "quadrupole_coupling_size_MHz": 4.88, "highest_NQR_line_MHz": 4.11}, "S1": {"Vzz_1e21_V_per_m2": 3.35, "asymmetry": 0.13, "isotope": "33S", "quadrupole_coupling_size_MHz": 5.61, "highest_NQR_line_MHz": 2.82}, "S2": {"Vzz_1e21_V_per_m2": 3.33, "asymmetry": 0.14, "isotope": "33S", "quadrupole_coupling_size_MHz": 5.59, "highest_NQR_line_MHz": 2.8}}}, "structure": {"cell": {"a": 7.176, "b": 8.113, "c": 11.401, "alpha": 87.49, "beta": 84.78, "gamma": 84.92}, "sites": [["C", "1a", 0, 0, 0], ["C", "1a", -0.0078, 0.2484, 0.1283], ["C", "1a", 0.0334, 0.1529, 0.552], ["C", "1a", 0.106, 0.0925, 0.0842], ["C", "1a", 0.1206, 0.8494, 0.9529], ["C", "1a", 0.2388, 0.7672, 0.4032], ["C", "1a", 0.2451, 0.5147, 0.2846], ["C", "1a", 0.3247, 0.4641, 0.7975], ["C", "1a", 0.3571, 0.6131, 0.3602], ["C", "1a", 0.379, 0.3091, 0.7378], ["C", "1a", 0.4777, 0.3038, 0.632], ["C", "1a", 0.506, -0.0035, 0.6176], ["C", "1a", 0.5353, 0.1542, 0.5678], ["C", "1a", 0.5631, 0.8558, 0.5552], ["C", "1a", 0.6243, 0.1674, 0.4533], ["C", "1a", 0.6502, 0.8723, 0.4415], ["C", "1a", 0.6808, 0.0273, 0.3898], ["C", "1a", 0.6699, 0.5838, 0.9599], ["C", "1a", 0.706, 0.7391, 0.911], ["C", "1a", 0.7265, 0.4451, 0.8949], ["C", "1a", 0.7987, 0.7575, 0.7989], ["C", "1a", 0.8215, 0.46, 0.7823], ["C", "1a", 0.8563, 0.6181, 0.7354], ["C", "1a", 0.8797, 0.3114, 0.7174], ["C", "1a", 0.9784, 0.3075, 0.6116], ["H", "1a", 0.0732, 0.8525, 0.5323], ["H", "1a", 0.056, 0.2965, 0.2014], ["H", "1a", 0.1158, 0.4822, 0.3342], ["H", "1a", 0.1408, 0.007, 0.1573], ["H", "1a", 0.1625, 0.0679, 0.4093], ["H", "1a", 0.2087, 0.5872, 0.2058], ["H", "1a", 0.2392, 0.1232, 0.0379], ["H", "1a", 0.2005, 0.5477, 0.9419], ["H", "1a", 0.2811, 0.7687, 0.8206], ["H", "1a", 0.3297, 0.4014, 0.2594], ["H", "1a", 0.3356, 0.1987, 0.7856], ["H", "1a", 0.3952, 0.5373, 0.4371], ["H", "1a", 0.4413, 0.9834, 0.7066], ["H", "1a", 0.507, 0.7408, 0.224], ["H", "1a", 0.5203, 0.4193, 0.5903], ["H", "1a", 0.5412, 0.7347, 0.5953], ["H", "1a", 0.5973, 0.5719, 0.047], ["H", "1a", 0.6519, 0.2888, 0.4155], ["H", "1a", 0.6952, 0.3234, 0.9302], ["H", "1a", 0.7495, 0.0375, 0.3015], ["H", "1a", 0.8244, 0.8791, 0.761], ["H", "1a", 0.8383, 0.1952, 0.7586], ["H", "1a", 0.8493, 0.8625, 0.1302], ["H", "1a", 0.8486, 0.2238, 0.1595], ["H", "1a", 0.9267, 0.6324, 0.648], ["H", "1a", 0.9631, 0.0826, 0.9259], ["H", "1a", 0.9852, 0.345, 0.0589], ["H", "1a", 1.0211, 0.4185, 0.5643], ["O", "1a", 0.122, 0.1768, 0.447], ["O", "1a", 0.1197, 0.7143, 0.0055], ["O", "1a", 0.1334, 0.742, 0.501], ["O", "1a", 0.2207, 0.8776, 0.8532], ["O", "1a", 0.2451, 0.9008, 0.349], ["O", "1a", 0.2392, 0.4391, 0.9034], ["O", "1a", 0.3538, 0.6032, 0.7547], ["O", "1a", 0.5019, 0.8772, 0.0854], ["O", "1a", 0.6142, 0.0551, 0.9138], ["O", "1a", 0.7443, 0.5567, 0.4424], ["O", "1a", 0.8547, 0.7302, 0.2682], ["O", "1a", 1.0015, 0.0143, 0.5949], ["N", "1a", 0.5292, 0.6557, 0.2916], ["N", "1a", 0.8273, 0.9496, 0.0639], ["S", "1a", 0.6463, 0.9163, 0.9946], ["S", "1a", 0.7108, 0.6932, 0.3599]], "relaxed_in": "r²SCAN+rVV10", "starting_structure": "a measured one from the Crystallography Open Database"}, "ground_state": {"method": "r²SCAN+rVV10", "program": "dft", "energy_above_hull_meV_per_atom": 206, "magnetic_order": "none"}, "notes_on_the_results": {"notes": ["By Löwdin's projections, N1's p orbital along the axis of Vzz holds 1.74 electrons, and the two across it 1.24 each on average; N2's p orbital along the axis of Vzz holds 1.74 electrons, and the two across it 1.24 each on average. These counts move charge from anions to cations, so they compare only between sites with like neighbours, and to about 0.03 electron. In our tests such counts followed large changes of a gradient, but not always those of about 10%.", "Where the asymmetry is near 1, Vzz's sign and axis say little."]}, "run_times": {"this_property": ["r²SCAN+rVV10 single point with electric field gradients (69 atoms, 72 k-points): 59 s on 16 vCPUs (AMD EPYC).", "r²SCAN+rVV10 single point (69 atoms, 72 k-points): 62 s on 16 vCPUs (AMD EPYC).", "Together these used 32 vCPU-minutes."]}}